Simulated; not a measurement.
{"formula": "CoSc7Br12", "space_group": "R-3", "property": "spin–orbit splittings at the band edges", "method": {"name": "r²SCAN with spin–orbit coupling", "program": "dft", "known_error": "In our tests on 11 semiconductors with no atom heavier than tellurium, r²SCAN's split-off energies were typically 5% under the measured ones (in Carrier and Wei, arXiv:cond-mat/0403409), while its gaps are usually too narrow, and its spin splittings have had only one test against measurement (Sakano et al., arXiv:1205.3005)."}, "notes": ["The bands, and so the gap, were made self-consistent with spin–orbit coupling, with no atom moved.", "The crystal has an inversion, which with time reversal keeps every level twofold, so no band's spins are split.", "Coordinates of k are in the reciprocal axes of the conventional cell."], "caution": "The crystal's structure or ground state is in some doubt; see the notes after the results.", "structure": {"cell": {"a": 13.754, "c": 9.57}, "sites": [["Co", "3a", 0, 0, 0], ["Sc", "3b", 0, 0, 0.5], ["Sc", "18f", 0.0444, 0.1609, 0.8593], ["Br", "18f", 0.0198, 0.5874, 0.6587], ["Br", "18f", 0.0501, 0.1761, 0.3383]], "relaxed_in": "r²SCAN+rVV10", "starting_structure": "a calculated one from the Materials Project"}, "values": {"r²SCAN_gap_without_the_coupling_eV": 0.22, "r²SCAN_gap_with_the_coupling_eV": 0.22, "valence_top_at": "Γ", "conduction_bottom_at": "zone-boundary point k = (0.5, 0, 0.5)", "valence_spin_splitting_meV": 0, "valence_spin_splitting_coefficient_α_eV_Å": 0, "conduction_spin_splitting_meV": 0, "conduction_spin_splitting_coefficient_α_eV_Å": 0}, "ground_state": {"method": "r²SCAN+rVV10", "program": "dft", "energy_above_hull_meV_per_atom": 0, "magnetic_order": "none"}, "notes_on_the_results": {"notes": ["Without the coupling, the conduction edge at the zone-boundary point k = (0.5, 0, 0.5) has three levels within 267 meV. With it, the second pair of levels there lies 206 meV higher than the first, and the third 271 meV higher. The closest fit to one threefold level has a split-off energy of 37 meV. That doesn't count as a value, since unrelated levels can fit so small an energy by chance.", "Without the coupling, the valence edge isn't a threefold level that lies clear of the other bands, so it gets no split-off energy.", "The remaining notes are on the crystal's structure and ground state.", "In r²SCAN+rVV10, a gap as narrow as this crystal's is often half the real one, or less."]}, "run_times": {"this_property": ["r²SCAN single point (20 atoms, 3×3×3 k-mesh): 15 s on 4 vCPUs (AMD EPYC).", "r²SCAN single point (20 atoms, 100 k-points): 12 s on 16 vCPUs (AMD EPYC).", "r²SCAN single point with band energies, 2 runs (20 atoms, 54 k-points): 12 s (bands at 53 k-points) and 16 s (bands at 59 k-points) on 16 vCPUs (AMD EPYC).", "r²SCAN+SOC single point with band energies (20 atoms, 28 k-points, with a search for the band edges over many further k-points): 31 s on 16 vCPUs (AMD EPYC).", "Together these used 20 vCPU-minutes."]}}